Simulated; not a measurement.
{"formula": "MnAlCr2Se6", "space_group": "R3", "property": "plasma frequency and Fermi velocity", "method": {"name": "r²SCAN", "program": "The DFT code and BoltzTraP2 26.3.1", "known_error": "In our tests on 28 metals, its plasma frequencies missed the measured ones by 13% in the median and were mostly too high, most of all in the magnets Fe and FeSn, at 1.7 and 2.6 times the measured."}, "notes": ["BoltzTraP2 interpolated the bands from 1342 irreducible k-points. The sums over the Fermi surface are at 300 K, without spin–orbit coupling. The plasma frequency is Drude's, unscreened. All electrons are taken to have one mean free path λ, which isn't calculated. Correlations that make electrons heavier are left out.", "These are the figures of the magnetic order that is given, and can change much with that order.", "The remaining notes are on the crystal's structure and ground state.", "Without a U, r²SCAN can turn an insulating sulfide or selenide with moments into a metal, as r²SCAN did GaV₄S₈ in our tests, though most such metals had no gap in HSE06 either.", "r²SCAN can give a metal moments that are too large, or that the real one lacks, and can choose the wrong order."], "caution": "The crystal's structure or ground state is in some doubt; see the notes after the results.", "structure": {"cell": {"a": 6.416, "c": 17.237}, "sites": [["Mn", "3a", 0, 0, 0], ["Al", "3a", 0, 0, 0.4972], ["Cr", "3a", 0, 0, 0.1917], ["Cr", "3a", 0, 0, 0.6899], ["Se", "9b", 0.0267, 0.669, 0.2615], ["Se", "9b", 0.0229, 0.3536, 0.7635]], "relaxed_in": "r²SCAN", "starting_structure": "a calculated one from the Alexandria database"}, "values": {"plasma_frequency_eV": 0.73, "rms_fermi_velocity_1e5_m_per_s": 1.2, "resistivity_times_mean_free_path_1e-16_ohm_m2": 124, "lowest_plasma_frequency_eV": 0.65, "highest_plasma_frequency_eV": 0.76, "resistivity_times_mean_free_path_along_best_axis_1e-16_ohm_m2": 114, "resistivity_times_mean_free_path_along_worst_axis_1e-16_ohm_m2": 151, "spin_polarisation_of_current_percent": 100}, "ground_state": {"method": "r²SCAN", "program": "dft", "energy_above_hull_meV_per_atom": 93, "magnetic_order": "ferromagnetic"}, "notes_on_the_results": {"notes": ["The plasma frequency is 0.76 eV in the ab plane and 0.65 along c, with a root mean square of 0.73.", "The resistivity times λ is 114 × 10⁻¹⁶ Ω m² in the ab plane and 151 along c, with a harmonic mean of 124.", "The mean plasma frequency is 0.73 eV for the majority spin and 0.00 eV for the minority spin, which add in squares. In these sums the two spins have 0.29 and 0.00 states per eV and atom. With one relaxation time, the current's spin polarisation is 100%, in favour of the majority spin.", "The remaining notes are on the crystal's structure and ground state.", "The Mn ions lie on a symmetry axis and, by a rough count from the net moment, may have their d level partly filled, and no run started from a Jahn–Teller distortion that alternates from ion to ion. So r²SCAN could have missed a gap that needs such a distortion, or an order of the orbitals or charges."]}, "run_times": {"this_property": ["r²SCAN single point with band energies, 9 runs (10 atoms, 448 k-points, spin-polarised): from 24 s (bands at 74 k-points) to 81 s (bands at 568 k-points) on 16 vCPUs (AMD EPYC), summing to 9.6 min.", "BoltzTraP2, band interpolation and Boltzmann transport, 4 runs (10 atoms, 5 bands): from 3 s (74 irreducible k-points) to 8 s (1,342 irreducible k-points) on 4 vCPUs (AMD EPYC), summing to 17 s.", "Together these used 2.6 vCPU-hours."]}}